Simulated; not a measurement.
{"formula": "NbNiSe2", "space_group": "P2_1/c", "property": "Bader charges", "method": {"name": "r²SCAN+rVV10, with Bader's analysis of the density", "program": "our DFT code", "known_error": "In our tests on over 100 crystals, our DFT code's and VASP's mean charges of an element differed by 0.01 e in the median, and by about 0.3 e at most, in perchlorates, where our DFT code's match a calculation with all the electrons."}, "notes": ["A Bader charge is not an oxidation state: in a salt it's usually smaller, and in an alloy it also counts how the atoms share the space.", "Our own script averages the atoms' charges, and gives any maximum of the density on a bond between two like atoms of a non-metal or metalloid to those atoms.", "Electrons between the atoms, as in an electride, count as an atom's unless the density has a maximum there."], "structure": {"cell": {"a": 7.62, "b": 6.06, "c": 7.704, "beta": 119.35}, "sites": [["Ni", "4e", 0.1317, 0.1414, 0.0632], ["Nb", "4e", 0.0228, 0.5187, 0.8153], ["Se", "4e", 0.216, 0.7482, 0.6342], ["Se", "4e", 0.317, 0.2448, 0.9034]], "relaxed_in": "r²SCAN+rVV10", "starting_structure": "a calculated one from the Alexandria database"}, "values": {"mean_charges_e": {"Ni": 0.01, "Nb": 1.35, "Se": -0.68}, "mean_basin_volumes_Å3": {"Ni": 11.6, "Nb": 13.6, "Se": 26.1}}, "ground_state": {"method": "r²SCAN+rVV10", "program": "our DFT code", "energy_above_hull_meV_per_atom": 64, "magnetic_order": "none"}, "run_times": {"this_property": ["Our DFT code, r²SCAN+rVV10 single point with Bader charges (16 atoms, 300 k-points): 55 s on 16 vCPUs (Intel Xeon)."]}}